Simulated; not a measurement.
{"formula": "La2AgAu4Ge3", "space_group": "P-4m2", "property": "orbital make-up of the electronic states", "method": {"name": "r²SCAN, with Löwdin's projections of the states", "program": "our DFT code", "known_error": "In our tests on 61 crystals, our DFT code and VASP agreed within 0.05 eV on a centre and 1 point on a share nine times in ten, but another choice of orbitals often changes a share by 10 to 60% of itself, and typically moves a centre by 0.1 eV, or by 0.3 for an early metal's d and 0.7 for a metal's p."}, "notes": ["Our DFT code projects the states on free atoms' orbitals, made orthogonal by Löwdin's method, and our own script averages over energy, so counts and shares are approximate.", "A shell's centre is the mean energy of the middle 80% of its filled states, over all its element's atoms, and its marks are the means around their 10% and 90% points. Its count includes its share of the bonds, so a formally empty shell has one too.", "Energies are from the Fermi level, and states are counted down to −12 eV, or −17 for La 5d, Ge 4s and Ge 4p. A shell may have gaps between its marks, so its centre is a mean and needn't be a level. Weight in a distant band can pull a mark far out, and the centre too.", "Densities of states are of both spins, and are converged to about 5%, except beside narrow peaks and in dips. Those at the Fermi level are averaged over about 0.1 eV, so beside a steep edge they take in its tail.", "The rest of the states lies in shells that aren't named, such as most elements' outer s, or in no orbital, as between the atoms. Most metals' empty p shells aren't projected on, so their neighbours' counts and shares take in part of that weight.", "The d shell of La is wide enough to take in part of the neighbours' states, so its weight in the filled states and at the Fermi level can be too high.", "The f shell of La is empty in the free atom, so its count is mixed in from other states, and its weight in the filled states and at the Fermi level depends much on the projection.", "These states are calculated without spin–orbit coupling, which would split Au 5d."], "values": {"filled_shells": {"La 5d": {"electrons_per_atom": 2.1, "centre_eV": -2.68, "lower_mark_eV": -7.6, "upper_mark_eV": -0.3}, "La 4f": {"electrons_per_atom": 0.2, "centre_eV": -1.97, "lower_mark_eV": -5.7, "upper_mark_eV": -0.2}, "Ag 4d": {"electrons_per_atom": 9.8, "centre_eV": -4.9, "lower_mark_eV": -6.3, "upper_mark_eV": -3.4}, "Au 5d": {"electrons_per_atom": 9.6, "centre_eV": -5.2, "lower_mark_eV": -6.4, "upper_mark_eV": -3.4}, "Ge 4s": {"electrons_per_atom": 1.5, "centre_eV": -8.85, "lower_mark_eV": -10.5, "upper_mark_eV": -2.7}, "Ge 4p": {"electrons_per_atom": 3.1, "centre_eV": -3.34, "lower_mark_eV": -6.5, "upper_mark_eV": -0.7}}, "states_at_the_fermi_level_per_eV_per_atom": 0.48, "mean_states_per_eV_per_atom_in_ranges_from_the_fermi_level": {"−1.5 to 0 eV": 0.45, "−0.3 to 0 eV": 0.36, "0 to 0.3 eV": 0.42, "0 to 1.5 eV": 0.38}, "shares_at_the_fermi_level_percent": {"La 5d": 38, "Ge 4p": 24, "Au 5d": 9, "La 4f": 5, "Ge 4s": 2, "Ag 4d": 1, "the rest": 20}, "states_at_the_fermi_level_per_eV_per_atom_of_its_element": {"La 5d": 0.92, "La 4f": 0.13, "Ag 4d": 0.057, "Au 5d": 0.11, "Ge 4s": 0.039, "Ge 4p": 0.38}}, "structure": {"cell": {"a": 4.483, "c": 10.614}, "sites": [["La", "2g", 0, 0.5, 0.2576], ["Ag", "1a", 0, 0, 0], ["Au", "1c", 0.5, 0.5, 0.5], ["Au", "1d", 0, 0, 0.5], ["Au", "2g", 0, 0.5, 0.8642], ["Ge", "1b", 0.5, 0.5, 0], ["Ge", "2g", 0, 0.5, 0.631]], "relaxed_in": "r²SCAN", "starting_structure": "a calculated one from the Alexandria database"}, "ground_state": {"method": "r²SCAN", "program": "our DFT code", "energy_above_hull_meV_per_atom": 35, "magnetic_order": "none"}, "notes_on_the_results": {"notes": ["Within 1.5 eV of the Fermi level the density of states, per eV and atom and averaged over about 0.1 eV, is highest (0.78) at the upper end of that range. Within 1.5 eV of the Fermi level it is lowest (0.28) at +1.05 eV."]}, "run_times": {"this_property": ["Our DFT code, r²SCAN single point with density of states (10 atoms, 256 k-points, 1,575-point k-mesh for the density of states): 79 s on 16 vCPUs (Intel Xeon)."]}}